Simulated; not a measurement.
{"formula": "In4Se3S", "space_group": "Pmn2_1", "property": "effective masses", "method": {"name": "r²SCAN+rVV10 without spin–orbit coupling or phonons, as the bare bands' conductivity masses, averaged over each edge's carriers at 300 K", "program": "The DFT code and BoltzTraP2 26.3.1", "known_error": "In our tests against HSE06 with spin–orbit coupling, r²SCAN's mean masses were 8% off for the electrons of 12 semiconductors and 13% off for the holes of nine, which were mostly too light."}, "notes": ["The layers lie in the ac plane.", "A carrier's mass is the harmonic mean over directions.", "The distance to the next band is the least at one k-point, among the states within 0.1 eV of the edge.", "Spin–orbit coupling splits a degenerate valence top, and can make the holes' density-of-states mass lighter.", "Coordinates of k are in the reciprocal axes of the conventional cell."], "caution": "The crystal's structure or ground state is in some doubt; see the notes after the results.", "values": {"electron_mass_mₑ": 0.5, "electron_masses_by_direction_mₑ": {"along a": 0.32, "along b": 0.54, "along c": 1.0}, "electron_mass_within_layers_mₑ": 0.48, "electron_density_of_states_mass_mₑ": 0.56, "effective_density_of_conduction_states_at_300_K_per_cm3": 1e+19, "conduction_bottom_at": "zone-boundary point k = (0, 0.5, 0)", "distance_to_the_next_conduction_band_eV": 0.52, "hole_mass_mₑ": 0.67, "hole_masses_by_direction_mₑ": {"along c": 0.52, "along b": 0.74, "along a": 0.85}, "hole_mass_within_layers_mₑ": 0.64, "hole_density_of_states_mass_mₑ": 1.1, "effective_density_of_valence_states_at_300_K_per_cm3": 2.7e+19, "valence_top_at": "zone-boundary point k = (0, 0, 0.5)", "distance_to_the_next_valence_band_eV": 0.0}, "structure": {"cell": {"a": 8.095, "b": 9.687, "c": 6.522}, "sites": [["In", "2a", 0, 0.1158, 0], ["In", "2a", 0, 0.8678, 0.4914], ["In", "4b", 0.2222, 0.3385, 0.4427], ["Se", "2a", 0, 0.8589, 0.8934], ["Se", "4b", 0.2425, 0.2735, 0.892], ["S", "2a", 0, 0.1121, 0.3845]], "relaxed_in": "r²SCAN+rVV10", "starting_structure": "a calculated one from the Alexandria database"}, "ground_state": {"method": "r²SCAN+rVV10", "program": "dft", "energy_above_hull_meV_per_atom": 139, "magnetic_order": "none"}, "notes_on_the_results": {"notes": ["Two bands meet at the valence top.", "The remaining notes are on the crystal's structure and ground state.", "At its size, the gap in r²SCAN+rVV10 is typically 20 to 40% too narrow, by our tests, and can be under half the real one."]}, "run_times": {"this_property": ["r²SCAN+rVV10 single point with band energies, 6 runs (16 atoms, 54 k-points): from 21 s (bands at 30 k-points) to 76 s (bands at 320 k-points) on 16 vCPUs (AMD EPYC), summing to 5.9 min.", "BoltzTraP2, band interpolation and Boltzmann transport (16 atoms, 5 bands, 684 irreducible k-points): 12 s on 4 vCPUs (AMD EPYC).", "Together these used 95 vCPU-minutes."]}}